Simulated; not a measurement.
{"formula": "HfNi15Zn4", "space_group": "P4/mmm", "property": "Bader charges", "method": {"name": "r²SCAN, with Bader's analysis of the density", "program": "our DFT code", "known_error": "In our tests on over 100 crystals, our DFT code's and VASP's mean charges of an element differed by 0.01 e in the median, and by about 0.3 e at most, in perchlorates, where our DFT code's match a calculation with all the electrons."}, "notes": ["Sites are numbered by element in the order of the structure's list, and are given only where an element's atoms differ by 0.05 e or more.", "A Bader charge is not an oxidation state: in a salt it's usually smaller, and in an alloy it also counts how the atoms share the space.", "Our own script averages the atoms' charges, and gives any maximum of the density on a bond between two like atoms of a non-metal or metalloid to those atoms.", "Electrons between the atoms, as in an electride, count as an atom's unless the density has a maximum there.", "The values leave out spin–orbit coupling.", "The remaining notes are on the crystal's structure and ground state.", "r²SCAN can give a metal moments that are too large, or that the real one lacks, and can choose the wrong order."], "caution": "The crystal's structure or ground state is in some doubt; see the notes after the results.", "values": {"mean_charges_e": {"Hf": 1.58, "Ni": -0.19, "Zn": 0.31}, "charges_of_unlike_sites_e": {"Ni1": -0.56, "Ni2": -0.11, "Ni3": -0.09, "Ni4": -0.1, "Ni5": -0.31, "Ni6": -0.11}, "mean_basin_volumes_Å3": {"Hf": 11.7, "Ni": 11.5, "Zn": 10.5}}, "structure": {"cell": {"a": 3.59, "c": 17.603}, "sites": [["Hf", "1a", 0, 0, 0], ["Ni", "1c", 0.5, 0.5, 0], ["Ni", "2e", 0, 0.5, 0.5], ["Ni", "2h", 0.5, 0.5, 0.2056], ["Ni", "2h", 0.5, 0.5, 0.4022], ["Ni", "4i", 0, 0.5, 0.1081], ["Ni", "4i", 0, 0.5, 0.3039], ["Zn", "2g", 0, 0, 0.2066], ["Zn", "2g", 0, 0, 0.4019]], "relaxed_in": "r²SCAN", "starting_structure": "a calculated one from the Alexandria database"}, "ground_state": {"method": "r²SCAN", "program": "our DFT code", "energy_above_hull_meV_per_atom": 23, "magnetic_order": "ferromagnetic", "kind_of_order_is_decided_in_this_method": false}, "notes_on_the_results": {"notes": ["The remaining notes are on the crystal's structure and ground state.", "The magnetic order is undecided, since the lowest states are too close to rank with confidence."]}, "run_times": {"this_property": ["Our DFT code, r²SCAN single point with Bader charges (20 atoms, 968 k-points, spin-polarised): 3.9 min on 16 vCPUs (Intel Xeon)."]}}